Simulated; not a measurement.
{"formula": "RhIr2Pt", "space_group": "P4mm", "property": "Mössbauer parameters", "of": {"nucleus": "193Ir"}, "method": {"name": "r²SCAN", "program": "dft", "known_error": "These runs use's own PAW data, which differ from the ground state's."}, "notes": ["Spin–orbit coupling is left out, which can move the gradients at and beside Ir and Pt. In our tests it moved some heavy elements' by next to nothing, and Bi's in Bi₂Se₃ by over half.", "The line was fitted to shifts from −2.26 to +0.26 mm/s, so one outside that range may be further off."], "values": {"sites": {"Ir1": {"isomer_shift_mm_per_s": -0.12, "quadrupole_splitting_mm_per_s": 0.28, "Vzz_1e21_V_per_m2": 1.84, "asymmetry": 0, "Vzz_axis": "along c"}, "Ir2": {"isomer_shift_mm_per_s": 0.36, "quadrupole_splitting_mm_per_s": -0.55, "Vzz_1e21_V_per_m2": -3.55, "asymmetry": 0, "Vzz_axis": "along c"}}, "mean_isomer_shift_mm_per_s": 0.12}, "structure": {"cell": {"a": 2.722, "c": 7.75}, "sites": [["Rh", "1a", 0, 0, 0], ["Ir", "1a", 0, 0, 0.4818], ["Ir", "1b", 0.5, 0.5, 0.2423], ["Pt", "1b", 0.5, 0.5, 0.7406]], "relaxed_in": "r²SCAN", "starting_structure": "a calculated one from the Alexandria database"}, "ground_state": {"method": "r²SCAN", "program": "dft", "energy_above_hull_meV_per_atom": 16, "magnetic_order": "none"}, "notes_on_the_results": {"notes": ["The parameters are for atoms at rest. Velocities are for the γ ray of 73 keV. The splitting has the sign of eQVzz, for the ground level's tabulated quadrupole moment Q of +751 mb (Stone, IAEA, INDC(NDS)-0833, 2021). A site's number counts its element's sites in the structure's order.", "By Löwdin's projections in the DFT code, Ir1's d orbitals hold 7.87 electrons, and dxy + dx²−y² − (dxz + dyz)/2 − dz² is +0.01, with z along the axis of Vzz; Ir2's d orbitals hold 7.80 electrons, and dxy + dx²−y² − (dxz + dyz)/2 − dz² is −0.03, with z along the axis of Vzz. These counts move charge from anions to cations, so they compare only between sites with like neighbours, and to about 0.03 electron. A positive imbalance makes Vzz more positive, but uneven p orbitals, which aren't counted, often outweigh it.", "The isomer shift is against Ir metal, from the density at the nucleus by a straight line that is fitted to the measured shifts of 7 sites. So few sites make the known error itself unsure, and five of them are complex ions, which we calculated in salts of our own choice."]}, "run_times": {"this_property": ["r²SCAN single point with electric field gradients (4 atoms, 16,820 k-points): 3.7 min on 4 vCPUs (Intel Xeon).", "r²SCAN single point with electric field gradients on a coarser k-mesh as a check (4 atoms, 6,776 k-points): 67 s on 4 vCPUs (Intel Xeon).", "r²SCAN single point (4 atoms, 3,468 k-points): 26 s on 4 vCPUs (AMD EPYC).", "Together these used 21 vCPU-minutes."]}}